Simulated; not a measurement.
{"formula": "Ti2ZnGe3", "space_group": "Amm2", "property": "Bader charges", "method": {"name": "r²SCAN, with Bader's analysis of the density", "program": "our DFT code", "known_error": "In our tests on over 100 crystals, our DFT code's and VASP's mean charges of an element differed by 0.01 e in the median, and by about 0.3 e at most, in perchlorates, where our DFT code's match a calculation with all the electrons."}, "notes": ["Sites are numbered by element in the order of the structure's list, and are given only where an element's atoms differ by 0.05 e or more.", "A Bader charge is not an oxidation state: in a salt it's usually smaller, and in an alloy it also counts how the atoms share the space.", "Our own script averages the atoms' charges, and gives any maximum of the density on a bond between two like atoms of a non-metal or metalloid to those atoms.", "Electrons between the atoms, as in an electride, count as an atom's unless the density has a maximum there."], "structure": {"cell": {"a": 3.666, "b": 3.675, "c": 13.96}, "sites": [["Ti", "2a", 0, 0, 0], ["Ti", "2b", 0.5, 0, 0.1909], ["Zn", "2a", 0, 0, 0.3437], ["Ge", "2a", 0, 0, 0.6655], ["Ge", "2b", 0.5, 0, 0.5282], ["Ge", "2b", 0.5, 0, 0.8493]], "relaxed_in": "r²SCAN", "starting_structure": "a calculated one, made by putting other elements into a structure from the Materials Project or the Crystallography Open Database and relaxing it with the learned potential PET-OMat"}, "values": {"mean_charges_e": {"Ti": 1.27, "Zn": -0.05, "Ge": -0.83}, "charges_of_unlike_sites_e": {"Ge1": -0.92, "Ge2": -0.91, "Ge3": -0.66}, "mean_basin_volumes_Å3": {"Ti": 10.8, "Zn": 14.3, "Ge": 19.4}}, "ground_state": {"method": "r²SCAN", "program": "our DFT code", "energy_above_hull_meV_per_atom": 46, "magnetic_order": "none"}, "run_times": {"this_property": ["Our DFT code, r²SCAN single point with Bader charges (6 atoms, 1,080 k-points): 35 s on 4 vCPUs (AMD EPYC)."]}}